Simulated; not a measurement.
{"formula": "Sr2H3B5O11", "space_group": "C2", "property": "a calculation that gave no result", "of": {"calculation": "a switching path"}, "method": {"name": "a switching path, for the crystal as relaxed in r²SCAN", "program": "The DFT code for the ground state"}, "notes": ["The remaining notes are on the crystal's structure and ground state.", "The gap in r²SCAN is typically 20 to 30% too narrow, by our tests."], "structure": {"cell": {"a": 10.231, "b": 8.017, "c": 6.384, "beta": 127.71}, "sites": [["Sr", "4c", 0.2033, 0, 0.9139], ["H", "2a", 0, 0.7256, 0], ["H", "4c", -0.0151, 0.6922, 0.7147], ["B", "2b", 0, 0.3839, 0.5], ["B", "4c", 0.0736, 0.2167, 0.2546], ["B", "4c", 0.2327, 0.4688, 0.4922], ["O", "2a", 0, 0.1391, 0], ["O", "4c", 0.0527, 0.2915, 0.7358], ["O", "4c", 0.0679, 0.7246, 0.8969], ["O", "4c", 0.1435, 0.4935, 0.5838], ["O", "4c", 0.1455, 0.0754, 0.4518], ["O", "4c", 0.2012, 0.3399, 0.3257]], "relaxed_in": "r²SCAN", "starting_structure": "a measured one from the Crystallography Open Database"}, "ground_state": {"method": "r²SCAN", "program": "dft", "energy_above_hull_meV_per_atom": 0, "magnetic_order": "none"}, "notes_on_the_results": {"notes": ["The polarisation would be the change from a reference, a non-polar structure halfway to the reversed crystal, and each near one that DFT was given couldn't be relaxed, or changed too far as it relaxed. The search went on to far references, which take a large shear, or a shift of over 1.2 Å for some atom or 0.56 Å as a root mean square. Their paths' values are printed only for comparison, since a real crystal may well not switch by so long a route. A far one, in space group F222, lies 624 meV per atom above the crystal. Its unrelaxed path's barrier is 624 meV per atom, and it carries 42.5 μC/cm². A far one, in space group P-1, lies 262 meV per atom above the crystal. Its unrelaxed path's barrier is 1141 meV per atom, and it carries 42.5 μC/cm². Of six far references that were found, DFT was given only the two that a learned potential, PET-OMat, chose after relaxing each itself. No value here is the potential's."]}, "run_times": {"this_calculation": ["r²SCAN relaxation, 6 runs (21 atoms): from 6 s (36 k-points, 2 steps) to 30 s (4×4×4 k-mesh, 20 steps) on 16 vCPUs, summing to 82 s.", "r²SCAN single point, 2 runs (21 atoms): 14 s (135 k-points) and 16 s (180 k-points) on 16 vCPUs (Intel Xeon).", "r²SCAN single point (21 atoms, 6×6×6 k-mesh): 29 s on 4 vCPUs (Intel Xeon).", "The learned potential PET-OMat, screening of polarisation-switching paths (21 atoms, 6 paths): 28 s on 4 vCPUs (Intel Xeon).", "r²SCAN single point with band energies, 2 runs (21 atoms): 13 s (4×4×4 k-mesh, bands at 66 k-points) and 17 s (36 k-points, bands at 184 k-points) on 16 vCPUs (Intel Xeon).", "r²SCAN single point with band energies, 2 runs (21 atoms): 15 s (36 k-points, bands at 7 k-points) and 19 s (4×4×4 k-mesh, bands at 8 k-points) on 4 vCPUs (Intel Xeon).", "r²SCAN single point with Berry-phase polarisation, 10 runs (21 atoms, 100 k-points): 10 to 22 s each on 16 vCPUs (Intel Xeon), summing to 2.9 min.", "r²SCAN single point with Berry-phase polarisation, 12 runs (21 atoms): from 18 s (4×4×4 k-mesh) to 29 s (100 k-points) on 4 vCPUs (Intel Xeon), summing to 4.2 min.", "Together these used 1.8 vCPU-hours."]}}